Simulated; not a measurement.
{"series": "Core levels of the products of the adsorption of H2S on bare oxides", "what_changes": "the oxide", "about": "These values are gathered from the members' own records, and the series may have further members that aren't given here. A pair of members is compared in the methods that have both. The methods disagree on it if two put it in opposite orders, each by more than any stated margin, and it's otherwise too close to tell if one is within that margin. Signs are counted likewise. A percentage is null where the mean size is within the margin. Agreement between methods doesn't show that they're right.", "quantities": [{"quantity": "S 2p3/2 binding energy from the clean face's vacuum level, in eV", "methods_and_checks": ["Plane-wave PAW DFT in VASP 6.6.1, as the difference of total energies with and without a core hole, corrected on a surface for the hole's periodic images. Each functional takes the same structure, which r²SCAN+rVV10 in our DFT code relaxed, mostly from a learned potential's proposal. Each element's binding energies are tied to one measured line, so the functionals' agreement on their size shows little, and it's their changes between members that test them. The runs have a frozen core, and on our test molecules r²SCAN's 2p shifts of Al, Si, P and S were on average 6 to 7% larger than all-electron PySCF's, by up to 0.6 eV, and some metals' were off by as large a share or more. A small shift whose initial- and final-state parts nearly cancel can be off by a larger one. A member with unlike atoms of an element gives the sort that its note names. Unless the quantity names an element, that atom can be of another element from one member to the next, as the one that binds comes first. Outside metals each face has its own zero, its vacuum level, so a change of binding energy between faces includes that of their potentials, and spectra wouldn't show it as it stands. Members can differ in their site and coverage, and their own records have the known errors."], "members": [{"member": "bare MgO(100)", "note": "2p3/2 of S in SH, bonded to H, and to Mg of the surface; its sort is unchecked against measurements", "r²SCAN": 165.6, "HSE06": 165.53, "PBEsol": 165.72}, {"member": "bare α-Al₂O₃(0001)", "note": "2p3/2 of S in SH, bonded to H, and to Al of the surface; its sort is unchecked against measurements", "r²SCAN": 166.95, "HSE06": 166.94, "PBEsol": 167.03}, {"member": "bare wurtzite ZnO(10-10)", "note": "2p3/2 of S in SH, bonded to H, and to 2 Zn of the surface; its sort is unchecked against measurements", "r²SCAN": 167.65, "HSE06": 167.63, "PBEsol": 167.72}, {"member": "bare β-Ga₂O₃(010)", "note": "2p3/2 of S in SH, bonded to H, and to 2 Ga of the surface; its sort is unchecked against measurements", "r²SCAN": 168.97, "HSE06": 169.0, "PBEsol": 168.98}, {"member": "bare monoclinic ZrO₂(-111)", "note": "2p3/2 of S in SH, bonded to H, and to Zr of the surface; its sort is unchecked against measurements", "r²SCAN": 166.61, "HSE06": 166.64, "PBEsol": 166.71}, {"member": "bare bixbyite In₂O₃(111)", "note": "2p3/2 of S in SH, bonded to H, and to 2 In of the surface; its sort is unchecked against measurements", "r²SCAN": 167.36, "HSE06": 167.35, "PBEsol": 167.42}, {"member": "bare hexagonal La₂O₃(0001)", "note": "2p3/2 of S in SH, bonded to H, and to 3 La of the surface; its own record has a doubt; its sort is unchecked against measurements. Its energy was slow to settle, as La₂O₃'s is without a hole too.", "r²SCAN": 166.07, "HSE06": 166.11, "PBEsol": 166.13}, {"member": "bare monoclinic HfO₂(-111)", "note": "2p3/2 of S in SH, bonded to H, and to Hf of the surface; its sort is unchecked against measurements", "r²SCAN": 166.77, "HSE06": 166.78, "PBEsol": 166.85}], "agreement": {"margin": 0.1, "all methods": {"on_each_member's_sign": {"agree": 8, "disagree": 0}, "on_each_pair's_order": {"agree": 28, "disagree": 0}}, "HSE06 against r²SCAN": {"on_each_member's_sign": {"agree": 8, "disagree": 0}, "on_each_pair's_order": {"agree": 28, "disagree": 0}, "mean_difference": 0.0, "mean_absolute_difference_as_percent_of_the_mean_size": 0.0, "mean_absolute_difference_in_changes_between_members_as_percent_of_their_mean_size": 3.4}, "PBEsol against r²SCAN": {"on_each_member's_sign": {"agree": 8, "disagree": 0}, "on_each_pair's_order": {"agree": 28, "disagree": 0}, "mean_difference": 0.0725, "mean_absolute_difference_as_percent_of_the_mean_size": 0.0, "mean_absolute_difference_in_changes_between_members_as_percent_of_their_mean_size": 3.1}}}, {"quantity": "shift from free H2S's S bonded to 2 H, in eV", "methods_and_checks": ["Plane-wave PAW DFT in VASP 6.6.1, as the difference of total energies with and without a core hole, corrected on a surface for the hole's periodic images. Each functional takes the same structure, which r²SCAN+rVV10 in our DFT code relaxed, mostly from a learned potential's proposal. Each element's binding energies are tied to one measured line, so the functionals' agreement on their size shows little, and it's their changes between members that test them. The runs have a frozen core, and on our test molecules r²SCAN's 2p shifts of Al, Si, P and S were on average 6 to 7% larger than all-electron PySCF's, by up to 0.6 eV, and some metals' were off by as large a share or more. A small shift whose initial- and final-state parts nearly cancel can be off by a larger one. A member with unlike atoms of an element gives the sort that its note names. Unless the quantity names an element, that atom can be of another element from one member to the next, as the one that binds comes first. Outside metals each face has its own zero, its vacuum level, so a change of binding energy between faces includes that of their potentials, and spectra wouldn't show it as it stands. Members can differ in their site and coverage, and their own records have the known errors."], "members": [{"member": "bare MgO(100)", "note": "2p3/2 of S in SH, bonded to H, and to Mg of the surface; counted from free H2S's S bonded to 2 H; its sort is unchecked against measurements", "r²SCAN": -4.6, "HSE06": -4.67, "PBEsol": -4.48}, {"member": "bare α-Al₂O₃(0001)", "note": "2p3/2 of S in SH, bonded to H, and to Al of the surface; counted from free H2S's S bonded to 2 H; its sort is unchecked against measurements", "r²SCAN": -3.25, "HSE06": -3.26, "PBEsol": -3.17}, {"member": "bare wurtzite ZnO(10-10)", "note": "2p3/2 of S in SH, bonded to H, and to 2 Zn of the surface; counted from free H2S's S bonded to 2 H; its sort is unchecked against measurements", "r²SCAN": -2.55, "HSE06": -2.57, "PBEsol": -2.49}, {"member": "bare β-Ga₂O₃(010)", "note": "2p3/2 of S in SH, bonded to H, and to 2 Ga of the surface; counted from free H2S's S bonded to 2 H; its sort is unchecked against measurements", "r²SCAN": -1.23, "HSE06": -1.2, "PBEsol": -1.22}, {"member": "bare monoclinic ZrO₂(-111)", "note": "2p3/2 of S in SH, bonded to H, and to Zr of the surface; counted from free H2S's S bonded to 2 H; its sort is unchecked against measurements", "r²SCAN": -3.59, "HSE06": -3.57, "PBEsol": -3.49}, {"member": "bare bixbyite In₂O₃(111)", "note": "2p3/2 of S in SH, bonded to H, and to 2 In of the surface; counted from free H2S's S bonded to 2 H; its sort is unchecked against measurements", "r²SCAN": -2.84, "HSE06": -2.85, "PBEsol": -2.78}, {"member": "bare hexagonal La₂O₃(0001)", "note": "2p3/2 of S in SH, bonded to H, and to 3 La of the surface; counted from free H2S's S bonded to 2 H; its own record has a doubt; its sort is unchecked against measurements. Its energy was slow to settle, as La₂O₃'s is without a hole too.", "r²SCAN": -4.13, "HSE06": -4.09, "PBEsol": -4.07}, {"member": "bare monoclinic HfO₂(-111)", "note": "2p3/2 of S in SH, bonded to H, and to Hf of the surface; counted from free H2S's S bonded to 2 H; its sort is unchecked against measurements", "r²SCAN": -3.43, "HSE06": -3.42, "PBEsol": -3.35}], "agreement": {"margin": 0.1, "all methods": {"on_each_member's_sign": {"agree": 8, "disagree": 0}, "on_each_pair's_order": {"agree": 28, "disagree": 0}}, "HSE06 against r²SCAN": {"on_each_member's_sign": {"agree": 8, "disagree": 0}, "on_each_pair's_order": {"agree": 28, "disagree": 0}, "mean_difference": -0.00125, "mean_absolute_difference_as_percent_of_the_mean_size": 0.8, "mean_absolute_difference_in_changes_between_members_as_percent_of_their_mean_size": 3.3}, "PBEsol against r²SCAN": {"on_each_member's_sign": {"agree": 8, "disagree": 0}, "on_each_pair's_order": {"agree": 28, "disagree": 0}, "mean_difference": 0.0712, "mean_absolute_difference_as_percent_of_the_mean_size": 2.2, "mean_absolute_difference_in_changes_between_members_as_percent_of_their_mean_size": 3.1}}}, {"quantity": "shift from the substrate's own line, of a surface atom that the species has changed, in eV", "methods_and_checks": ["Plane-wave PAW DFT in VASP 6.6.1, as the difference of total energies with and without a core hole, corrected on a surface for the hole's periodic images. Each functional takes the same structure, which r²SCAN+rVV10 in our DFT code relaxed, mostly from a learned potential's proposal. Each element's binding energies are tied to one measured line, so the functionals' agreement on their size shows little, and it's their changes between members that test them. The runs have a frozen core, and on our test molecules r²SCAN's 2p shifts of Al, Si, P and S were on average 6 to 7% larger than all-electron PySCF's, by up to 0.6 eV, and some metals' were off by as large a share or more. A small shift whose initial- and final-state parts nearly cancel can be off by a larger one. A member with unlike atoms of an element gives the sort that its note names. Unless the quantity names an element, that atom can be of another element from one member to the next, as the one that binds comes first. Outside metals each face has its own zero, its vacuum level, so a change of binding energy between faces includes that of their potentials, and spectra wouldn't show it as it stands. Members can differ in their site and coverage, and their own records have the known errors."], "members": [{"member": "bare MgO(100)", "note": "2p3/2 of surface Mg bonded to 5 O, and to S of the species; its sort is unchecked against measurements", "r²SCAN": 0.55, "HSE06": 0.58, "PBEsol": 0.54}, {"member": "bare α-Al₂O₃(0001)", "note": "2p3/2 of surface Al bonded to 3 O, and to S of the species; its sort is unchecked against measurements", "r²SCAN": -0.3, "HSE06": -0.25, "PBEsol": -0.19}, {"member": "bare wurtzite ZnO(10-10)", "note": "2p3/2 of surface Zn bonded to 3 O, and to S of the species; the mean of 1 at 0.20 and 1 at 0.81 in r²SCAN; its sort is unchecked against measurements", "r²SCAN": 0.51, "HSE06": 0.5, "PBEsol": 0.51}, {"member": "bare β-Ga₂O₃(010)", "note": "2p3/2 of surface Ga bonded to 3 O, and to S of the species; its sort is unchecked against measurements", "r²SCAN": -0.06, "HSE06": -0.09, "PBEsol": 0.0}, {"member": "bare monoclinic ZrO₂(-111)", "note": "3d5/2 of surface Zr bonded to 6 O, and to S of the species; its sort is unchecked against measurements", "r²SCAN": -0.18, "HSE06": -0.19, "PBEsol": -0.17}, {"member": "bare bixbyite In₂O₃(111)", "note": "3d5/2 of surface In bonded to 5 O, and to S of the species; its sort is unchecked against measurements", "r²SCAN": 0.12, "HSE06": 0.1, "PBEsol": 0.13}, {"member": "bare hexagonal La₂O₃(0001)", "note": "1s of surface O bonded to H and 3 La; its own record has a doubt; its sort is unchecked against measurements. Its energy was slow to settle, as La₂O₃'s is without a hole too.", "r²SCAN": 2.91, "HSE06": 2.98, "PBEsol": 2.64}, {"member": "bare monoclinic HfO₂(-111)", "note": "4f7/2 of surface Hf bonded to 6 O, and to S of the species; its sort is unchecked against measurements", "r²SCAN": -0.11, "HSE06": -0.11, "PBEsol": -0.1}], "agreement": {"margin": 0.1, "all methods": {"on_each_member's_sign": {"agree": 5, "disagree": 0, "too_close_to_tell": 3}, "on_each_pair's_order": {"agree": 22, "disagree": 0, "too_close_to_tell": 6}}, "HSE06 against r²SCAN": {"on_each_member's_sign": {"agree": 6, "disagree": 0, "too_close_to_tell": 2}, "on_each_pair's_order": {"agree": 23, "disagree": 0, "too_close_to_tell": 5}, "mean_difference": 0.01, "mean_absolute_difference_as_percent_of_the_mean_size": 4.6, "mean_absolute_difference_in_changes_between_members_as_percent_of_their_mean_size": 4.2}, "PBEsol against r²SCAN": {"on_each_member's_sign": {"agree": 6, "disagree": 0, "too_close_to_tell": 2}, "on_each_pair's_order": {"agree": 23, "disagree": 0, "too_close_to_tell": 5}, "mean_difference": -0.01, "mean_absolute_difference_as_percent_of_the_mean_size": 10.1, "mean_absolute_difference_in_changes_between_members_as_percent_of_their_mean_size": 10.8}}}]}